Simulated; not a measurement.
{"formula": "Mg2CdO3", "space_group": "P-3m1", "property": "elastic stiffness", "method": {"name": "r²SCAN, from the stresses under strains of about 1% with the atoms relaxed, at 0 K", "program": "dft", "known_error": "In our tests of r²SCAN on semiconductors and insulators without moments, the bulk modulus was typically 6% from the measured one (167 crystals), and the shear modulus 4%, mostly too high (57)."}, "notes": ["The constants are the independent ones, in Voigt's notation, with x along a and y in the plane of a and b.", "The first three moduli are a polycrystal's, as Hill's means of Reuss's and Voigt's bounds, and they give the sound speeds and the Debye temperature. The hydrostatic bulk modulus is a single crystal's, in the limit of zero pressure. The minimum conductivity is Cahill's estimate of what vibrations alone would carry in the same solid fully disordered, at high temperature, and isn't the crystal's.", "An elastically stable crystal can still have unstable vibrations.", "The remaining notes are on the crystal's structure and ground state.", "The gap in r²SCAN is typically 20 to 30% too narrow, by our tests."], "structure": {"cell": {"a": 3.08, "c": 7.702}, "sites": [["Mg", "2d", "1/3", "2/3", 0.344], ["Cd", "1a", 0, 0, 0], ["O", "1b", 0, 0, 0.5], ["O", "2d", "1/3", "2/3", 0.8055]], "relaxed_in": "r²SCAN", "starting_structure": "a calculated one from the Open Quantum Materials Database"}, "values": {"bulk_modulus_GPa": 158, "shear_modulus_GPa": 90.2, "young_modulus_GPa": 227, "poisson_ratio": 0.26, "elastically_stable": true, "elastic_constants_GPa": {"C11": 281, "C12": 92.6, "C13": 88.4, "C33": 320, "C44": 79.0, "C14": -9.1}, "density_g_per_cm3": 5.49, "hydrostatic_bulk_modulus_GPa": 158, "bulk_modulus_bounds_GPa": [158, 158], "shear_modulus_bounds_GPa": [89.0, 91.3], "universal_anisotropy_index": 0.13, "bulk_over_shear_modulus": 1.75, "young_moduli_along_x_y_z_GPa": [237, 237, 279], "linear_compressibilities_along_x_y_z_per_TPa": [2.23, 2.23, 1.89], "longitudinal_sound_speed_km_per_s": 7.12, "transverse_sound_speed_km_per_s": 4.05, "mean_sound_speed_km_per_s": 4.51, "debye_temperature_K": 612, "minimum_lattice_thermal_conductivity_W_per_m_K": 1.8}, "ground_state": {"method": "r²SCAN", "program": "dft", "energy_above_hull_meV_per_atom": 53, "magnetic_order": "none"}, "run_times": {"this_property": ["r²SCAN relaxation in a fixed cell for the elastic constants, 2 runs (6 atoms, 400 k-points, 3 steps): 4 s each on 16 vCPUs (AMD EPYC).", "r²SCAN relaxation in a fixed cell for the elastic constants, 2 runs (6 atoms, 400 k-points, 3 steps): 7 to 8 s each on 4 vCPUs (AMD EPYC).", "Together these used 3.1 vCPU-minutes."]}}